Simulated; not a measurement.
{"formula": "Na2Cu5Si4O14", "space_group": "P-1", "property": "band gap and magnetic moments under pressure", "method": {"name": "r²SCAN, from cells of slightly less and more volume with the shape and atoms relaxed, at 0 K", "program": "dft", "known_error": "In our tests of r²SCAN on nine mostly stiff crystals without moments, the gap's dE/d ln V was on average 1.0 eV from the measured one and its dE/dP 7 meV per GPa, though a soft crystal's error per GPa can be many times that, and those tests say nothing of a magnet's slopes."}, "notes": ["The remaining notes are on the crystal's structure and ground state.", "r²SCAN can choose the wrong magnetic order, or give one to a crystal that really has none."], "caution": "Some of these results are doubtful; see the notes after them.", "structure": {"cell": {"a": 5.784, "b": 7.792, "c": 8, "alpha": 63.75, "beta": 87.2, "gamma": 69.06}, "sites": [["Na", "2i", 0.2709, 0.8661, 0.4416], ["Cu", "1a", 0, 0, 0], ["Cu", "2i", 0.0832, 0.6071, 0.8196], ["Cu", "2i", 0.3116, 0.5674, 0.2729], ["Si", "2i", 0.1914, 0.212, 0.5905], ["Si", "2i", 0.4851, 0.7596, 0.8628], ["O", "2i", 0.012, 0.7969, 0.2566], ["O", "2i", 0.0765, 0.1939, 0.4218], ["O", "2i", 0.2206, 0.3619, 0.0542], ["O", "2i", 0.3015, 0.391, 0.5276], ["O", "2i", 0.3053, 0.7788, 0.0219], ["O", "2i", 0.4067, 0.6388, 0.7646], ["O", "2i", 0.4373, 0.9943, 0.704]], "relaxed_in": "r²SCAN", "starting_structure": "a calculated one from the Materials Project"}, "values": {"gap_slope_with_pressure_meV_per_GPa": null, "gap_slope_with_log_volume_eV": null, "least_direct_gap_slope_with_log_volume_eV": -0.55, "log_moment_slope_with_log_volume": 0.01, "hydrostatic_bulk_modulus_GPa": 27.2}, "ground_state": {"method": "r²SCAN", "program": "dft", "energy_above_hull_meV_per_atom": 29, "band_gap_eV": 1.64, "magnetic_order": "antiferromagnetic"}, "notes_on_the_results": {"notes": ["With 2% less and more volume (steps of 0.02 in ln V), and the shape and atoms relaxed, in the same magnetic order, the pressure changes by +0.61 and −0.48 GPa, which is a bulk modulus of 27.2 GPa. Each 1% of volume changes a by 0.37%, b by 0.80% and c by 0.49%, and the angles too.", "The r²SCAN gap changes by −1 meV when squeezed and by −9 meV when stretched. Those make no single slope, as the top of the valence bands moves to another k-point when stretched. The squeezed side alone gives a dE/d ln V of 0.07 eV and the stretched side −0.47, and neither counts as a result.", "The least direct gap changes by +11 meV when squeezed and by −11 meV when stretched, so its dE/d ln V is −0.55 eV and its dE/dP is 20.1 meV per GPa.", "The integral of the spin density's size, which is 0.19 μB per atom, changes by −0.03% when squeezed and by +0.02% when stretched, so d ln m/d ln V is 0.01.", "A slope of under 1 eV in the volume is within the method's error, so even its sign is unsure.", "The remaining notes are on the crystal's structure and ground state.", "Without a U, the gap in r²SCAN of a compound with moments on an open d shell can be several times too narrow."]}, "run_times": {"this_property": ["r²SCAN relaxation in a fixed cell, 9 runs (50 atoms, 72 k-points, spin-polarised): from 88 s (2 steps) to 4.0 min (6 steps) on 16 vCPUs (AMD EPYC), summing to 26 min.", "r²SCAN single point with band energies, 3 runs (50 atoms, 72 k-points, spin-polarised): from 74 s (bands at 47 k-points) to 90 s (bands at 42 k-points) on 16 vCPUs (AMD EPYC), summing to 4.2 min.", "Together these used 8.0 vCPU-hours."]}}